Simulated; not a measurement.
{"formula": "BaAgAs", "space_group": "P6_3/mmc", "property": "core-level binding energy in X-ray photoemission", "of": {"line": "Ag 3d5/2"}, "method": {"name": "HSE06 without the valence electrons' spin–orbit coupling, with a core electron taken out of one atom in a supercell of 54 atoms, and the valence electrons relaxed (ΔSCF)", "program": "dft", "known_error": "In our tests without moments, this calculation in HSE06 put 15 measured lines of elements past Ti too low by 0.4 to 2.8 eV, so only differences between one element's crystals should be set against measurements."}, "notes": ["The hole leaves the supercell charged. The DFT code adds 0.15 eV for its periodic images, with the electrons' permittivity of 8.3 to 14.7 that it gives in r²SCAN.", "Counted from the valence band's top, an energy tells as much of that top as of the atom's charge, and a spectrum that is counted from the Fermi level would lie higher.", "The energies are the calculation's own, with no measured line to set their scale. In the supercell, the DFT code's search for a lower state of the electrons was off. Satellites, vibrations and surfaces are left out."], "caution": "The crystal's structure or ground state is in some doubt; see the notes after the results.", "values": {"binding_energy_from_the_valence_band_top_eV": 366.88, "counted_from": "the valence band's top"}, "structure": {"cell": {"a": 4.608, "c": 8.907}, "sites": [["Ba", "2a", 0, 0, 0], ["Ag", "2c", "1/3", "2/3", 0.25], ["As", "2d", "1/3", "2/3", 0.75]], "relaxed_in": "r²SCAN+rVV10", "starting_structure": "a measured one from the Crystallography Open Database"}, "ground_state": {"method": "r²SCAN+rVV10", "program": "dft", "energy_above_hull_meV_per_atom": 0, "magnetic_order": "none"}, "notes_on_the_results": {"notes": ["The same calculation in plain r²SCAN gives 369.34 eV. Part of that difference is the core's own, and alike in all of the element's crystals.", "The remaining notes are on the crystal's structure and ground state.", "In r²SCAN+rVV10, a gap as narrow as this crystal's is often half the real one, or less."]}, "run_times": {"this_property": ["HSE06 single point (6 atoms, 54 k-points): 53 s on 16 vCPUs (AMD EPYC).", "r²SCAN DFPT permittivity and Born charges with their ground state (6 atoms, 256 k-points, 1,024-point non-uniform k-mesh for the field's response in a reduced basis): 85 s on 16 vCPUs (AMD EPYC).", "pydefect, image-charge correction: 2 s on 4 vCPUs (AMD EPYC).", "HSE06 ΔSCF core-level binding energy from a ground state and a spin-polarised core-hole run (54 atoms, 6 k-points): 66 min on 32 vCPUs (Intel Xeon).", "r²SCAN+rVV10 single point (6 atoms, 54 k-points): 8 s on 4 vCPUs (Intel Xeon).", "r²SCAN single point (6 atoms, 54 k-points): 3 s on 4 vCPUs (AMD EPYC).", "r²SCAN ΔSCF core-level binding energy from a ground state and a spin-polarised core-hole run (54 atoms, 6 k-points): 1.7 min on 16 vCPUs (AMD EPYC).", "Together these used 36 vCPU-hours."]}}